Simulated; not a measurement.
{"formula": "Sc4CSb2N", "space_group": "P-3m1", "property": "relaxed structure and formation energy", "method": {"name": "r²SCAN", "program": "dft", "known_error": "On compounds other than oxides and halides in our tests, it missed measured formation enthalpies by 0.06 eV per atom and volumes by 1.6% on average. Its competing phases and elements may have used any of our builds. Put on one zero, their energies agreed within 0.13 meV per atom in nine of ten, but about one magnetic run in fifty ended in another state."}, "notes": ["A learned potential took the relaxation's first steps, and DFT finished it. No distortion of lower symmetry was looked for, except any that an order of spins or orbitals brings, so the crystal may be unstable against one.", "The values with spin–orbit coupling rest on a further run, with no atom moved. All the others leave it out.", "The hull is built from a list of measured and predicted phases of these elements, in the same method. Most of those were relaxed by a learned potential and then loosely by DFT, which in a few left the potential's cell as it was.", "In our tests the cohesive energies of 22 transition metals missed by 0.4 eV per atom on average, and a compound carries its elements' errors in proportion.", "The states at the Fermi level are averaged over about 0.1 eV.", "A label such as Sc1 counts that element's sites, in the structure's order.", "Our list of phases has no other structure of this formula, so none was compared."], "values": {"formation_energy_eV_per_atom": -1.139, "energy_above_hull_meV_per_atom": 125, "cohesive_energy_eV_per_atom": 5.34, "band_gap_eV": 0.0, "states_at_fermi_level_per_eV_per_atom": 0.51, "unenhanced_sommerfeld_coefficient_mJ_per_K2_per_mol_of_atoms": 1.21, "density_g_per_cm3": 5.35, "volume_Å3_per_atom": 17.43, "magnetic_order": "none", "formation_energy_with_spin_orbit_eV_per_atom": -1.139, "band_gap_with_spin_orbit_eV": 0.0, "states_at_fermi_level_with_spin_orbit_per_eV_per_atom": 0.51, "dimensions_of_bonding": 3, "is_polar": false, "nearest_neighbours_Å": {"Sc–N": 2.28, "Sc–C": 2.29, "Sc–Sb": 3.01}, "neighbours": {"Sc1": "3 C at 2.29 Å, 3 Sb at 3.07 Å and 9 Sc (3 at 3.09 and 6 at 3.39 Å)", "Sc2": "3 N at 2.28 Å, 3 Sb at 3.01 Å and 9 Sc (3 at 3.04 and 6 at 3.39 Å)", "C": "6 Sc at 2.29 Å [CSc₆ octahedron, angles 85 to 95°]", "Sb": "6 Sc (3 at 3.01 and 3 at 3.07 Å) and 6 Sb at 3.39 Å [anticuboctahedron]", "N": "6 Sc at 2.28 Å [NSc₆ octahedron, angles 84 to 96°]"}, "lowest_mixture_of_other_formulas": [{"formula": "ScSb", "space_group": "Fm-3m", "share_of_atoms": 0.4, "formation_energy_eV_per_atom": -1.121, "structure_is_from": "the Materials Project"}, {"formula": "ScN", "space_group": "Fm-3m", "share_of_atoms": 0.25, "formation_energy_eV_per_atom": -2.18, "structure_is_from": "the Materials Project"}, {"formula": "Sc3C4", "space_group": "P4/mnc", "share_of_atoms": 0.175, "formation_energy_eV_per_atom": -0.554, "structure_is_from": "the Materials Project"}, {"formula": "Sc4CSb2", "space_group": "I4/mmm", "share_of_atoms": 0.175, "formation_energy_eV_per_atom": -0.993, "structure_is_from": "OQMD"}], "energy_above_that_mixture_meV_per_atom": 125}, "structure": {"cell": {"a": 3.389, "c": 14.024}, "sites": [["Sc", "2d", "1/3", "2/3", 0.0854], ["Sc", "2d", "1/3", "2/3", 0.417], ["C", "1a", 0, 0, 0], ["Sb", "2d", "1/3", "2/3", 0.7463], ["N", "1b", 0, 0, 0.5]], "relaxed_in": "r²SCAN", "before_relaxation": {"source": "a calculated one from the Open Quantum Materials Database", "space_group": "P-3m1", "cell": {"a": 3.375, "c": 14.157}, "sites": [["Sc", "2d", "1/3", "2/3", 0.0845], ["Sc", "2d", "1/3", "2/3", 0.4175], ["C", "1a", 0, 0, 0], ["Sb", "2d", "1/3", "2/3", 0.747], ["N", "1b", 0, 0, 0.5]]}}, "notes_on_the_results": {"notes": ["Through its 3 C, Sc1 shares edges with 3 Sc, and corners with 9 Sc (Sc–C–Sc 95 to 180°). Through its 3 N, Sc2 shares edges with 3 Sc, and corners with 9 Sc (Sc–N–Sc 96 to 180°). That count leaves out Sb.", "The formation energy is relative to hcp Sc (ferromagnetic in r²SCAN, unlike the real metal; the moments lower that metal by about 40 meV per Sc atom), graphite, rhombohedral Sb and N₂ molecules.", "No lower state came from starting with parallel or opposed spins. The first, coarse run had moments, which died in the relaxation."]}, "run_times": {"relaxation_and_ground_state": ["The learned potential PET-MAD, first guess at the structure, which DFT may not use (8 atoms): 8 s on 4 vCPUs (AMD EPYC).", "r²SCAN single point, 9 runs (8 atoms): from 7 s (432 k-points, light settings) to 43 s (432 k-points, spin-polarised, light settings) on 4 vCPUs, summing to 2.2 min.", "r²SCAN single point, 3 runs (16 atoms, spin-polarised, light settings): from 13 s (225 k-points) to 25 s (288 k-points) on 16 vCPUs (AMD EPYC), summing to 58 s.", "r²SCAN relaxation, 3 runs (8 atoms): from 9 s to 10 s (both of those: 288 k-points, spin-polarised, 6 steps) on 16 vCPUs (AMD EPYC), summing to 28 s.", "r²SCAN single point with band energies (8 atoms, 432 k-points, bands at 211 k-points): 7 s on 16 vCPUs (AMD EPYC).", "r²SCAN single point with density of states (8 atoms, 162 k-points, 1,296-point k-mesh for the density of states): 15 s on 4 vCPUs (Intel Xeon).", "r²SCAN+SOC single point with density of states (8 atoms, 162 k-points, 1,296-point k-mesh for the density of states): 18 s on 16 vCPUs (AMD EPYC).", "Together these used 40 vCPU-minutes."]}}